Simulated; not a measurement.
{"formula": "TlCrRuO6", "space_group": "P312", "property": "magnetocrystalline anisotropy and orbital moments", "method": {"name": "r²SCAN with spin–orbit coupling, in the projected form, by second variation, without the spins' canting", "program": "dft", "known_error": "Our tests hardly cover such a crystal, and so don't give its error. r²SCAN has no unique form for spins that can tilt. On 60 random magnets with small cells, in the DFT code but with older PAW data and coarser k-meshes, the spin–orbit part in its multicollinear form, which we trust less, differed from the projected form's by a median of 21%, and had the other sign for 6."}, "notes": ["These values belong to the calculated collinear order, which may well not be the real one, and another order would have others.", "With so heavy an element, second variation can be a third off a self-consistent result.", "With 4d and 5d ions we have set three insulators against measurements, whose sizes are uncertain by a factor of two or three. For SrRu₂O₆ and NaOsO₃ r²SCAN gave the measured easy axis, but a smaller size, by up to about five times, or fifteen with canting left out. For (NH₄)₂ReF₆, with rubidium standing in for its ammonium, it gave about twice the size that a powder's susceptibility suggests, and the other sign.", "The anisotropy is for 0 K, and includes the dipolar energy. We haven't tested the orbital moments against measurements.", "The remaining notes are on the crystal's structure and ground state.", "The magnetic orders were compared without spin–orbit coupling, which is strong on Ru, and can change which is lowest.", "r²SCAN can choose the wrong magnetic order, or give one to a crystal that really has none."], "caution": "Some of these results are doubtful; see the notes after them.", "values": {"anisotropy_constant_MJ_per_m3": 1.14, "anisotropy_energy_meV_per_magnetic_atom": 0.37, "easy_axis": "[0 −0.12 1]", "hard_axis": "[210]", "direction_is_clear_of_the_known_error": null, "orbital_moments_μB": {"spins along [0 −0.12 1]": {"Cr": -0.027, "Ru": -0.018, "O": 0.004}, "spins along [0 1 0.14]": {"Cr": -0.019, "Ru": -0.01, "O": 0.004}}}, "structure": {"cell": {"a": 5.065, "c": 4.73}, "sites": [["Tl", "1a", 0, 0, 0], ["Cr", "1d", "1/3", "2/3", 0.5], ["Ru", "1f", "2/3", "1/3", 0.5], ["O", "6l", 0.3653, -0.0057, 0.7214]], "relaxed_in": "r²SCAN", "starting_structure": "a calculated one from the Alexandria database"}, "ground_state": {"method": "r²SCAN", "program": "dft", "energy_above_hull_meV_per_atom": 76, "magnetic_order": "antiferromagnetic", "kind_of_order_is_decided_in_this_method": false}, "notes_on_the_results": {"notes": ["In the calculated order, spins are opposed in 1/3 of the Cr–Ru pairs at 2.92 Å. The real crystal's pattern can be another.", "These values may be far off, even in sign, since it is an insulator whose Cr has 2 of one spin's d orbitals, and none of the other's, over 80% full.", "Spin–orbit coupling is added to the collinear state by second variation. In r²SCAN the spin moments within atomic spheres are Cr ±1.58; Ru ±1.41; O ±0.14 and 0.00 μB. The magnetic atoms are taken to be those of Cr and Ru. Without spin–orbit coupling, and on a rough k-mesh, the gap is about 0.4 eV.", "The easiest direction comes out as [0 −0.12 1]. Spins along [0 1 0.14] cost 0.373 meV per magnetic atom more, and along [210], the hardest, 0.400. The barrier between the first two is K = 1.14 MJ/m³. The order has less symmetry than the crystal, and this is for the domain whose spins are reversed by the shortest step along [110] and kept by that along b.", "In meV per magnetic atom, the energy along [0 1 0.14] less that along [0 −0.12 1] is made of +0.399 from spin–orbit coupling in second variation and −0.026 from the dipolar fields between the atoms (without a sample's shape). Half the change in each element's spin–orbit energy is Tl −0.024, Cr +0.038, Ru +0.389, O +0.003. That splits what two elements cause together equally between them, and would add up to the first part if second order were exact.", "Orbital moments are means over a site's atoms, projected on orthogonalised (Löwdin) atomic orbitals, in second variation, and positive where parallel to the atom's spin.", "The dipolar part is summed over the spin density of the run without spin–orbit coupling. It leaves out each atom's field on itself, taking an atom to be all the points that lie nearest to it. With touching spheres as the atoms, it would be −0.025 meV per magnetic atom, in place of −0.026.", "In its projected form, r²SCAN sees the spin density only along the direction that is being tested, so a tilt of the spins away from that direction has no exchange field. Symmetry lets the spins cant when they lie along some of these directions. The projected form leaves out the energy of that canting, which can exceed the whole anisotropy, and reverse its sign. Second variation in the multicollinear form, which includes canting but can also give an ion a false anisotropy, above all one of spin ½, would make the whole energy along [0 1 0.14] less that along [0 −0.12 1] +0.369 meV per magnetic atom, in place of +0.373.", "The finest k-mesh has 648 points, with a smearing of 0.05 eV. The directions are compared by their free energies at that smearing. The PAW data and the cutoff, of 594 eV, are the defaults of the DFT code.", "The remaining notes are on the crystal's structure and ground state.", "The magnetic order is undecided, since the states that were compared may fill their orbitals differently.", "In its magnetic order, a distortion strains the crystal by up to 0.9% and shifts atoms by up to 0.04 Å, which is averaged out in the structure that is given.", "Without a U, the gap in r²SCAN of a compound with moments on an open d shell can be several times too narrow."]}, "run_times": {"this_property": ["r²SCAN single point (18 atoms, 81 k-points, spin-polarised): 62 s on 4 vCPUs (Intel Xeon).", "NumPy and SciPy, dipolar sum over the spin density: 17 s on 4 vCPUs (Intel Xeon).", "r²SCAN single point with force-theorem magnetic anisotropy, continued from the converged state, 2 runs (18 atoms, 81 k-points, 648-point k-mesh for the non-self-consistent bands, spin-polarised): 14 to 18 min each on 4 vCPUs (Intel Xeon).", "Together these used 2.2 vCPU-hours."]}}